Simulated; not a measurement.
{"material": "amorphous SiO₂/largely crystalline HfO₂ with an oxide layer of 50% U and 50% Zr", "family": "dipole layers between amorphous silica and largely crystalline hafnia", "design": {"dopant": "U", "codopant": "Zr", "share": 50}, "added_cations_1e14_per_cm2": {"U": 3.63, "Zr": 3.63}, "method": "Learned potentials made this structure. NEP89 quenched the two films, and PET-MAD relaxed them, and then, with every mass set to 25 u, melted the middle of the stack at 5000 K, held it at 3200 K for 4.5 ps, cooled it to 1400 K in 9 ps and then to 100 K, and relaxed it. r²SCAN at 500 eV (PAW, Γ point, dipole correction) then relaxed it for up to 12 steps, towards 0.12 eV/Å. Atoms tagged 0 stayed where the potentials put them, and those tagged 2 moved as one body. The undoped stacks' and crystalline oxides' values were calculated beforehand in the DFT code, with the same PAW files. A threshold shift is the vacuum step of a blank, which is the same stack with a layer of HfO₂, less this stack's.", "check_against_measurements": "This method missed its check: for six elements, differences between mean shifts were 0.32 V off, where 0.25 was allowed and predicting no change gives 0.44. That supports a large change's direction, and not its size. The other quantities are unchecked. No measured shift was compared for U. No measured shift was compared for Zr.", "limits": "There is no silicon channel, gate metal or fixed charge, and the layer was put at the interface by hand. The potentials have no explicit long-range electrostatics. PET-MAD's energies favour large dipoles more than r²SCAN's do, so it probably exaggerates differences between layers. The slab's free faces can set its gap. The melt's height is fixed by an assumed volume for each oxide, which the added thickness mostly repeats.", "note": "This is one small glass. Its step scatters from glass to glass by 0.6 to 1.2 V, depending on the layer, so only the mean of many is a prediction. A state's shares are as the DFT code divides it among the atoms, and another division would give other shares.", "zero_of_the_shifts": "The blank only adds HfO₂ to HfO₂, which should shift nothing, yet its vacuum step lies 0.26 ± 0.05 V from that of the stack with no layer, for an unknown cause. So the zero of these shifts is unsure by about that much, and those from the blank were mostly more negative than the measured ones. This layer's mean shift is negative from the blank and positive from the stack with no layer, so the calculation doesn't show which way it moves a threshold.", "threshold_shift_of_all_cells_V": {"mean": -0.184, "standard_error": 0.067, "cells": 123, "mean_from_the_stack_with_no_layer": 0.084}, "r2SCAN": {"vacuum_step_hafnia_less_silica_eV": -0.834, "slab_gap_eV": 1.065, "highest_filled_state_shares": {"Si": 0.0, "O": 0.95, "Hf": 0.05, "Zr": 0.0, "U": 0.0}, "lowest_empty_state_shares": {"Si": 0.0, "O": 0.09, "Hf": 0.0, "Zr": 0.0, "U": 0.91}, "threshold_shift_V": -0.771, "largest_force_left_eV_per_angstrom": 0.102, "dopants": {"U": {"effective_coordination_number": 3.87, "oxygen_bond_angstrom": 1.985, "share_of_its_oxygens_on_Si": 0.22, "share_of_its_oxygens_on_Hf": 0.5}, "Zr": {"effective_coordination_number": 4.6, "oxygen_bond_angstrom": 2.03, "share_of_its_oxygens_on_Si": 0.59, "share_of_its_oxygens_on_Hf": 0.29}}, "Si_O_Si_bridges": 38, "oxygens_on_one_Si": 20, "O_O_bonds": 0}, "structure_from_the_learned_potentials": {"cell_angstrom": [10.5, 10.5, 30.0], "elements": "Si Si O O Si O O Si O Si Si Si O O O O Si Si O O O O Si O O O O O Si O Si O O O O O Si O Si O Si O O O O O O O O O Si O Si Si Si Si O Si O O O O O Si Si O O O O O O Si O Hf O Hf O O O O O O O O O Hf O Hf Hf O O O O O O Hf Hf O Hf Hf O O O O O O Hf Hf O Hf Hf Hf O O Hf O Hf O O Hf O Hf O O Hf Hf O Hf O O O O O O Hf O O O O Hf O Hf O O Zr O Zr U O O O O O U O O O O O O O U Zr O O O Zr O O O O U", "tags": "0110000100011010001011010101101001010110101110000001011100011110110101012221211111212112122112121111211222211121222122222222121122211122112211111111111111111111111111111111", "positions_angstrom": [[4.136, 7.156, 6.378], [8.863, 9.085, 18.001], [7.76, 1.848, 10.875], [8.192, 3.64, 8.697], [0.783, 10.255, 6.03], [3.46, 0.611, 9.062], [5.888, 6.121, 8.597], [4.452, 6.179, 11.646], [10.328, 5.417, 7.975], [1.398, 2.364, 6.524], [1.23, 7.497, 5.949], [9.553, 7.998, 13.609], [8.153, 9.756, 11.045], [1.045, 3.868, 6.1], [1.186, 0.937, 10.126], [9.166, 0.664, 8.895], [3.33, 0.616, 7.455], [4.938, 7.411, 8.994], [9.788, 10.094, 17.117], [4.761, 0.127, 6.916], [0.253, 8.865, 14.34], [5.608, 6.393, 12.697], [5.347, 4.935, 7.575], [2.519, 0.11, 14.475], [4.253, 4.158, 8.484], [0.254, 1.838, 14.721], [7.31, 9.97, 7.131], [1.098, 6.557, 10.092], [8.877, 8.256, 10.844], [4.71, 5.647, 6.259], [8.419, 3.23, 10.259], [0.608, 2.029, 7.905], [0.932, 1.259, 5.395], [5.82, 6.699, 16.789], [3.703, 7.352, 7.937], [4.776, 4.704, 10.982], [5.804, 9.42, 7.2], [3.697, 2.4, 10.699], [2.849, 6.369, 17.708], [8.168, 1.87, 6.75], [10.472, 1.597, 9.303], [9.794, 10.191, 6.627], [7.808, 1.001, 13.351], [2.816, 0.405, 11.938], [2.868, 6.118, 12.061], [0.265, 6.257, 5.506], [1.03, 7.616, 7.579], [5.348, 8.243, 6.131], [2.071, 10.156, 7.048], [5.714, 8.797, 8.703], [7.937, 3.423, 7.123], [10.006, 2.834, 10.229], [8.584, 0.428, 7.374], [2.777, 1.047, 10.455], [3.789, 3.884, 10.01], [1.67, 5.477, 11.149], [6.418, 3.913, 6.946], [10.377, 4.962, 6.413], [2.784, 7.264, 5.521], [4.466, 7.345, 10.506], [5.504, 0.383, 17.499], [6.25, 2.792, 14.501], [8.463, 9.8, 19.416], [0.256, 6.779, 8.744], [7.798, 2.291, 14.402], [7.824, 7.162, 11.328], [2.973, 2.084, 6.825], [9.549, 7.796, 9.395], [0.846, 8.879, 5.179], [9.269, 6.387, 13.635], [8.918, 4.305, 6.168], [8.322, 0.665, 11.843], [3.534, 0.256, 24.757], [10.153, 7.253, 23.293], [6.02, 2.004, 22.993], [6.105, 3.845, 19.477], [6.017, 5.503, 23.0], [7.208, 5.869, 19.506], [8.709, 3.516, 13.746], [4.741, 2.21, 19.082], [8.402, 1.949, 15.876], [4.215, 4.318, 14.12], [0.768, 9.002, 23.001], [9.046, 6.371, 16.578], [0.766, 5.504, 23.007], [8.818, 5.388, 20.626], [6.976, 0.651, 20.969], [2.24, 2.005, 24.385], [3.423, 1.262, 17.554], [8.782, 3.752, 24.762], [8.743, 2.009, 22.798], [10.082, 8.149, 18.588], [10.033, 3.629, 21.094], [3.496, 2.011, 22.801], [6.88, 5.508, 14.711], [10.153, 3.754, 23.29], [0.779, 3.548, 19.353], [1.387, 9.492, 19.833], [1.333, 9.32, 17.815], [10.065, 9.016, 20.558], [6.018, 9.003, 22.998], [9.969, 0.399, 21.249], [2.197, 3.875, 20.86], [3.494, 9.002, 22.805], [3.531, 3.753, 24.76], [8.74, 5.503, 22.805], [2.239, 5.502, 24.39], [3.462, 2.226, 20.707], [2.163, 7.288, 20.901], [8.696, 1.954, 20.616], [2.239, 9.002, 24.388], [10.155, 1.701, 16.813], [8.782, 0.256, 24.752], [8.78, 7.254, 24.763], [7.488, 9.002, 24.386], [3.898, 2.27, 15.852], [10.156, 0.254, 23.285], [6.341, 3.752, 24.811], [3.491, 5.503, 22.803], [7.49, 2.005, 24.382], [3.53, 7.253, 24.758], [4.906, 0.254, 23.287], [6.343, 0.256, 24.811], [1.091, 3.752, 24.817], [3.471, 8.797, 20.438], [7.488, 5.502, 24.388], [5.523, 8.914, 19.544], [3.245, 5.69, 20.683], [1.093, 0.255, 24.811], [1.09, 7.256, 24.821], [6.34, 7.254, 24.814], [8.156, 8.494, 14.314], [5.14, 0.59, 13.521], [2.263, 2.078, 19.05], [4.902, 3.753, 23.286], [8.742, 9.0, 22.803], [3.23, 9.885, 18.247], [9.748, 7.151, 21.187], [0.768, 2.005, 22.998], [4.903, 7.251, 23.287], [4.814, 3.689, 21.158], [5.767, 7.055, 18.722], [1.508, 0.677, 16.928], [3.509, 5.496, 16.552], [7.552, 5.693, 12.652], [2.256, 2.692, 13.386], [0.225, 5.605, 17.05], [5.193, 4.401, 15.696], [4.714, 5.302, 19.194], [1.644, 7.34, 17.067], [9.953, 1.983, 18.968], [10.002, 8.367, 12.052], [0.698, 5.062, 15.184], [0.964, 0.201, 13.456], [2.266, 4.371, 10.113], [9.992, 0.689, 12.209], [3.65, 7.406, 18.666], [4.694, 7.19, 21.146], [6.11, 3.979, 17.299], [7.963, 4.414, 11.199], [0.483, 3.507, 17.235], [3.947, 1.878, 13.647], [0.222, 3.851, 13.817], [7.559, 3.727, 20.865], [9.918, 5.098, 18.989], [7.509, 8.46, 17.45], [7.513, 7.139, 15.703], [1.989, 5.345, 18.676], [7.336, 2.107, 18.958], [0.609, 4.784, 12.12], [4.158, 0.266, 20.956], [6.228, 0.357, 19.238]]}, "structure_after_r2SCAN": {"cell_angstrom": [10.5, 10.5, 30.0], "elements": "Si Si O O Si O O Si O Si Si Si O O O O Si Si O O O O Si O O O O O Si O Si O O O O O Si O Si O Si O O O O O O O O O Si O Si Si Si Si O Si O O O O O Si Si O O O O O O Si O Hf O Hf O O O O O O O O O Hf O Hf Hf O O O O O O Hf Hf O Hf Hf O O O O O O Hf Hf O Hf Hf Hf O O Hf O Hf O O Hf O Hf O O Hf Hf O Hf O O O O O O Hf O O O O Hf O Hf O O Zr O Zr U O O O O O U O O O O O O O U Zr O O O Zr O O O O U", "tags": "0110000100011010001011010101101001010110101110000001011100011110110101012221211111212112122112121111211222211121222122222222121122211122112211111111111111111111111111111111", "positions_angstrom": [[4.136, 7.156, 6.378], [8.68, 8.519, 17.813], [7.625, 1.734, 10.729], [8.192, 3.64, 8.697], [0.783, 10.255, 6.03], [3.46, 0.611, 9.062], [5.888, 6.121, 8.597], [4.314, 6.245, 11.659], [10.328, 5.417, 7.975], [1.398, 2.364, 6.524], [1.23, 7.497, 5.949], [9.306, 7.827, 13.501], [7.95, 9.625, 10.756], [1.045, 3.868, 6.1], [1.203, 1.005, 10.172], [9.166, 0.664, 8.895], [3.33, 0.616, 7.455], [4.938, 7.411, 8.994], [9.615, 9.508, 16.929], [4.761, 0.127, 6.916], [0.08, 8.627, 14.185], [5.422, 6.507, 12.755], [5.347, 4.935, 7.575], [2.341, -0.36, 14.185], [4.253, 4.158, 8.484], [0.085, 1.17, 14.474], [7.31, 9.97, 7.131], [1.018, 6.551, 10.134], [8.682, 8.153, 10.663], [4.71, 5.647, 6.259], [8.337, 3.127, 10.229], [0.608, 2.029, 7.905], [0.932, 1.259, 5.395], [5.668, 6.083, 16.628], [3.703, 7.352, 7.937], [4.735, 4.785, 10.992], [5.804, 9.42, 7.2], [3.694, 2.417, 10.715], [2.626, 5.778, 17.458], [8.168, 1.87, 6.75], [10.472, 1.598, 9.31], [9.794, 10.191, 6.627], [7.582, 0.602, 13.11], [2.939, 0.184, 11.779], [2.745, 6.121, 12.067], [0.265, 6.257, 5.506], [1.03, 7.616, 7.579], [5.348, 8.243, 6.131], [2.071, 10.156, 7.048], [5.714, 8.797, 8.703], [7.937, 3.423, 7.123], [9.934, 2.784, 10.266], [8.584, 0.428, 7.374], [2.804, 1.052, 10.434], [3.788, 3.908, 10.02], [1.587, 5.424, 11.146], [6.418, 3.913, 6.946], [10.377, 4.962, 6.413], [2.784, 7.264, 5.521], [4.38, 7.366, 10.482], [5.276, -0.246, 17.248], [6.149, 2.375, 14.357], [8.294, 9.222, 19.23], [0.256, 6.779, 8.744], [7.684, 1.817, 14.232], [7.604, 7.05, 11.062], [2.973, 2.084, 6.825], [9.49, 7.745, 9.289], [0.846, 8.879, 5.179], [9.012, 6.224, 13.414], [8.918, 4.305, 6.168], [8.172, 0.48, 11.613], [3.36, -0.395, 24.504], [9.98, 6.602, 23.04], [5.846, 1.353, 22.74], [5.922, 3.202, 19.224], [5.844, 4.852, 22.747], [6.996, 5.24, 19.323], [8.692, 2.967, 13.624], [4.549, 1.582, 18.833], [8.258, 1.355, 15.676], [4.093, 3.811, 13.913], [0.595, 8.351, 22.748], [8.838, 5.919, 16.315], [0.592, 4.853, 22.753], [8.62, 4.74, 20.401], [6.768, 0.031, 20.723], [2.067, 1.354, 24.132], [3.235, 0.646, 17.335], [8.609, 3.102, 24.509], [8.569, 1.358, 22.544], [9.877, 7.537, 18.363], [9.851, 2.992, 20.838], [3.322, 1.36, 22.548], [6.705, 5.104, 14.463], [9.98, 3.103, 23.037], [0.587, 2.936, 19.105], [1.209, 8.844, 19.592], [1.136, 8.721, 17.562], [9.9, 8.369, 20.346], [5.845, 8.352, 22.745], [9.821, -0.236, 21.0], [2.005, 3.246, 20.602], [3.321, 8.351, 22.551], [3.358, 3.102, 24.506], [8.567, 4.852, 22.552], [2.066, 4.851, 24.137], [3.269, 1.6, 20.468], [1.981, 6.644, 20.682], [8.517, 1.286, 20.373], [2.066, 8.351, 24.135], [9.987, 1.101, 16.629], [8.609, -0.395, 24.499], [8.607, 6.602, 24.51], [7.315, 8.351, 24.133], [3.724, 1.8, 15.678], [9.983, -0.397, 23.032], [6.167, 3.101, 24.558], [3.317, 4.852, 22.55], [7.317, 1.354, 24.129], [3.357, 6.602, 24.505], [4.733, -0.397, 23.034], [6.17, -0.396, 24.558], [0.917, 3.101, 24.564], [3.259, 8.179, 20.199], [7.315, 4.851, 24.135], [5.29, 8.301, 19.308], [3.048, 5.044, 20.459], [0.92, -0.396, 24.558], [0.917, 6.605, 24.568], [6.167, 6.603, 24.561], [7.94, 8.263, 14.272], [4.948, 0.081, 13.699], [2.064, 1.451, 18.808], [4.729, 3.102, 23.033], [8.569, 8.349, 22.55], [3.016, 9.268, 18.01], [9.568, 6.494, 20.931], [0.595, 1.354, 22.745], [4.73, 6.6, 23.034], [4.633, 3.045, 20.907], [5.531, 6.406, 18.605], [1.346, 0.083, 16.666], [3.33, 4.942, 16.297], [7.289, 5.648, 12.449], [1.996, 2.163, 13.214], [-0.034, 5.042, 16.851], [5.105, 4.001, 15.514], [4.491, 4.644, 18.939], [1.424, 6.742, 16.819], [9.778, 1.361, 18.72], [9.721, 8.289, 11.954], [0.485, 4.546, 14.982], [0.828, -0.15, 13.142], [2.259, 4.385, 10.088], [9.83, 0.53, 11.947], [3.439, 6.79, 18.418], [4.535, 6.528, 20.845], [6.042, 3.431, 17.075], [7.814, 4.243, 11.211], [0.278, 2.922, 16.978], [3.843, 1.456, 13.582], [0.153, 3.388, 13.549], [7.379, 3.06, 20.596], [9.682, 4.464, 18.731], [7.288, 7.972, 17.27], [7.298, 6.75, 15.528], [1.76, 4.742, 18.397], [7.153, 1.436, 18.69], [0.541, 4.652, 12.063], [3.966, -0.364, 20.694], [6.026, -0.283, 18.99]]}, "run_times": ["melt and quench of 2 cells with the learned potential PET-MAD, 64 runs (172 atoms): 4,223 to 6,069 s each on 4 vCPUs (AMD EPYC).", "r²SCAN relaxation, 127 runs (172 atoms): 439 to 5,403 s each on 16 vCPUs (AMD EPYC, Intel Xeon).", "HSE06 single point, 4 runs (172 atoms): 706 to 1,193 s each on 16 vCPUs (AMD EPYC, Intel Xeon)."]}